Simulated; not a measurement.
{"formula": "Sr2CaP2", "space_group": "Ibam", "property": "point defect", "of": {"defect": "interstitial Sr"}, "method": {"name": "HSE06 supercell at one k-point, with the atoms held where r²SCAN+rVV10 left them after a search in PBEsol, and corrected for its size", "program": "VASP 6.6.1, with our DFT code for the band gap and the permittivities, and pydefect 0.10.1 for the correction"}, "notes": ["Charges from +2 to 0 were calculated, in a supercell of 50 atoms whose images lie 11.9 Å apart. There, at one mean-value k-point, away from Γ, VASP relaxed eight defect structures with PBEsol, and then, with r²SCAN+rVV10, the best at each charge that the defect held. A relaxation stops, often at its first step in the second functional, once it is predicted to gain under 4 meV more in the first or 8 meV in the second, and that gain is counted. One that runs out of steps may have up to 50 meV left. The size correction (after Kumagai and Oba) uses a static permittivity of 11 to 43 by axis.", "Each charge's spin was chosen at a k-point that splits degenerate levels, and in PBEsol unless another came close there, so a higher one may be the true one. Only its likeliest places were calculated, so a lower one may have been missed. Only the nearest neighbours are listed, so longer bonds may be left out.", "The remaining notes are on the crystal's structure and ground state.", "The gap in r²SCAN+rVV10 is typically 20 to 30% too narrow, by our tests."], "caution": "Some of these results are doubtful; see the notes after them.", "values": {"host_band_gap_eV": 1.96, "stable_charges": null, "transition_levels": [{"charges": "+2/0", "above_valence_band_eV": null, "below_conduction_band_eV": null}]}, "structure": {"cell": {"a": 7.665, "b": 11.888, "c": 6.544}, "sites": [["Sr", "8j", 0.1401, 0.3535, 0], ["Ca", "4a", 0, 0, 0.25], ["P", "8j", 0.2471, 0.1105, 0]], "relaxed_in": "r²SCAN+rVV10", "starting_structure": "a calculated one from the Alexandria database"}, "ground_state": {"method": "r²SCAN+rVV10", "program": "our DFT code", "energy_above_hull_meV_per_atom": 49, "magnetic_order": "none"}, "notes_on_the_results": {"notes": ["VASP then ran HSE06 on two of the defect's structures and on the perfect cell, with the atoms held. Those are the states that were stable in r²SCAN or might become so, and the hybrid hasn't tested any other charge. The valence-band top is the perfect cell's highest level, moved by r²SCAN's step from its k-point to the true top, and the gap of 2.0 eV is HSE06's by our DFT code.", "As the Fermi level rises through the gap, the defect's charge seems to go from +2 to 0. (+2/0) isn't settled: at a charge of +1, the search for a trapped electron found only one that has at most a quarter of its orbital on any one atom, and whose depth this method can't give. Such a carrier can still be a small polaron that one atom shares with its neighbours. By r²SCAN or r²SCAN+rVV10, with the self-interaction taken out, most that we examined had over two thirds of their orbital on seven atoms. Whatever that state's energy, the charges +2 and 0 cross 1.69 eV above the valence-band top and 0.27 eV below the conduction-band bottom. The charge of 0 may not be stable at all, since the state at a charge of +1 may lie lower. No negative state was found to be stable in the gap.", "Counting from the valence-band top, the study from r²SCAN+rVV10's energies, in the same gap, has (+2/0) unsettled at 1.61 eV.", "At a charge of +2, it has 4 P at 2.88 to 2.98 Å, 2 Sr at 3.01 Å and 1 Ca at 3.33 Å, and 2 Sr atoms have moved 0.8 Å away from it. At a charge of 0, with two unpaired electrons and 66% of the atoms' spin on three Sr and three Ca, it has 4 P at 2.95 to 3.07 Å, 4 Sr at 3.02 to 3.56 Å and 1 Ca at 3.11 Å.", "No run was made at a negative charge, since the search stops where PBEsol shows no level of the defect's own for more electrons, so such a state isn't ruled out."], "on_the_method": {"known_error": "This sort of defect wasn't checked systematically, but donors' levels deeper than 0.1 eV were 0.3 eV from measured ones on average, and anion vacancies' 0.5 eV."}}, "run_times": {"this_property": ["Our DFT code, r²SCAN single point, 2 runs (10 atoms): 6 s (32 k-points) and 10 s (144 k-points) on 4 vCPUs (AMD EPYC).", "Our DFT code, r²SCAN single point with band energies, 3 runs (10 atoms): from 7 s (32 k-points, bands at 4 k-points) to 14 s (32 k-points, bands at 63 k-points) on 4 vCPUs, summing to 33 s.", "Our DFT code, HSE06 single point with band energies (10 atoms, 32 k-points, bands at 1 k-point): 48 s on 16 vCPUs (Intel Xeon).", "Our DFT code, r²SCAN DFPT Γ-point phonons, permittivity and Born charges with their ground state (10 atoms, 48 k-points, further k-points of its own for the field's response): 56 s on 16 vCPUs (AMD EPYC).", "Our DFT code, r²SCAN DFPT Γ-point phonons with their ground state (10 atoms, 240 k-points): 97 s on 16 vCPUs (Intel Xeon).", "pydefect, finite-size charge corrections, 11 runs: 2 to 3 s each on 4 vCPUs, summing to 26 s.", "Its runs, timed or not, include those on the perfect crystal, and the semilocal search for the defect's structures."]}}